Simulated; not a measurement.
{"formula": "CsPbCrCl6", "space_group": "P312", "property": "magnetic ordering temperature, exchange couplings and magnons", "method": {"name": "r²SCAN+U+rVV10 (U = 1 eV on Cr) fit to collinear orders' energies, with a classical Monte Carlo", "program": "The DFT code and UppASD 6.0.2", "known_error": "On oxides and fluorides with a U it was mostly too low, and came within a quarter of the measured ordering temperature for 7 of 9 in our first test but only 1 of 11 in a second, where it gave 0.1 to 2 times the measured one, and it was far too high for a ferromagnetic iodide."}, "notes": ["These values belong to the calculated collinear order, which may well not be the real one, and another order would have others.", "The couplings are from the energies of collinear orders, with the relaxed crystal held. 10 runs were made, in cells of up to 36 atoms. The k-meshes have 9 to 32 points.", "The model leaves out anisotropy, which can hold a collinear order against a small gain.", "The Curie–Weiss temperature is much rougher than an ordering temperature, and can have the wrong sign where couplings compete.", "A coupling's neighbours are the number of such pairs that an atom of its first site has, on average.", "With the same couplings, quantum spins S would have mean-field and Curie–Weiss temperatures (S + 1)/S times as large as these classical ones.", "With a U the couplings and magnons may still be too strong. Classical spins order too low, which can hide that in the temperature.", "The values leave out spin–orbit coupling.", "The remaining notes are on the crystal's structure and ground state.", "In our tests on five chlorides and bromides, the gap in r²SCAN with a U was up to 1.5 eV too narrow.", "r²SCAN+U+rVV10 can choose the wrong magnetic order, or give one to a crystal that really has none."], "caution": "Some of these results are doubtful; see the notes after them.", "structure": {"cell": {"a": 6.936, "c": 7.329}, "sites": [["Cs", "1a", 0, 0, 0], ["Pb", "1d", "1/3", "2/3", 0.5], ["Cr", "1f", "2/3", "1/3", 0.5], ["Cl", "6l", 0.3938, 0.0552, 0.6909]], "relaxed_in": "r²SCAN+U+rVV10 (U = 1 eV on Cr)", "starting_structure": "a calculated one from the Alexandria database"}, "values": {"neel_temperature_K": null, "mean_field_temperature_K": null, "curie_weiss_temperature_K": -4.7, "model_keeps_the_order": false, "magnon_bandwidth_meV": null, "mean_spins_with_what_they_induce_μB": {"Cr": 3.0}, "chief_couplings": [{"pair": "Cr–Cr", "distance_Å": 6.94, "neighbours": 6, "spins": "67% opposed", "J_meV": -0.2}, {"pair": "Cr–Cr", "distance_Å": 7.33, "neighbours": 2, "spins": "opposed", "J_meV": -0.02}]}, "ground_state": {"method": "r²SCAN+U+rVV10", "program": "dft", "energy_above_hull_meV_per_atom": 86, "magnetic_order": "antiferromagnetic"}, "notes_on_the_results": {"notes": ["They are fitted to E = −Σ J e·e over pairs of unit vectors, so a positive J favours parallel spins. There are 2 couplings, out to 7.3 Å, which take in those of longer bonds. The fit misses the energies by 0.00 meV per spin, where those energies span 0.83 meV per spin.", "All of one atom's couplings add up to: Cr +0.43 meV. In such a sum each counts as positive where it favours this order. In the model, parallel spins lie 0.83 meV per spin above this order, with the structure held.", "Cooled in UppASD, the model ends in a spiral or canted state, 0.10 meV per spin below this order. That gain is 31.5% of the cooled state's energy. In that state the Cr–Cr pairs at 6.94 Å that are parallel in this order have a mean cosine of −0.50, and the Cr–Cr pairs at 6.94 Å that are opposed in this order have a mean cosine of −0.50.", "In a classical Monte Carlo (UppASD) the cooled state orders at 1.1 K, against 2.4 K in mean field. Since that state isn't the collinear order that was calculated, neither of its temperatures is given as a value."]}, "run_times": {"this_property": ["r²SCAN+U+rVV10 single point, 10 runs (spin-polarised): from 10 s (18 atoms, 32 k-points) to 31 s (36 atoms, 12 k-points) on 16 vCPUs (Intel Xeon), summing to 3.1 min.", "UppASD, classical Heisenberg Monte Carlo temperature scan with the model's ground state (2 spins and 8 couplings per cell, supercells of some thousands of spins): 28 s on 16 vCPUs (AMD EPYC).", "Together these used 57 vCPU-minutes."]}}